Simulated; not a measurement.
{"formula": "Mo3Mn3C", "space_group": "Fd-3m", "property": "Bader charges", "method": {"name": "r²SCAN, with Bader's analysis of the density", "program": "our DFT code", "known_error": "In our tests on over 100 crystals, our DFT code's and VASP's mean charges of an element differed by 0.01 e in the median, and by about 0.3 e at most, in perchlorates, where our DFT code's match a calculation with all the electrons."}, "notes": ["Sites are numbered by element in the order of the structure's list, and are given only where an element's atoms differ by 0.05 e or more.", "A Bader charge is not an oxidation state: in a salt it's usually smaller, and in an alloy it also counts how the atoms share the space.", "Our own script averages the atoms' charges, and gives any maximum of the density on a bond between two like atoms of a non-metal or metalloid to those atoms.", "Electrons between the atoms, as in an electride, count as an atom's unless the density has a maximum there.", "The remaining notes are on the crystal's structure and ground state.", "r²SCAN can give a metal moments that are too large, or that the real one lacks, and can choose the wrong order.", "r²SCAN's large moments on Mn made several metals' volumes over 5% too large in our tests."], "values": {"mean_charges_e": {"Mo": 0.53, "Mn": 0.01, "C": -1.62}, "charges_of_unlike_sites_e": {"Mn1": -0.14, "Mn2": 0.08}, "mean_basin_volumes_Å3": {"Mo": 14.8, "Mn": 12.2, "C": 9.5}}, "structure": {"origin_choice": 2, "cell": {"a": 11.318}, "sites": [["Mo", "48f", 0.4372, 0.125, 0.125], ["Mn", "16c", 0, 0, 0], ["Mn", "32e", 0.2089, 0.2089, 0.2089], ["C", "16d", 0.5, 0.5, 0.5]], "relaxed_in": "r²SCAN", "starting_structure": "a calculated one from the Materials Project"}, "ground_state": {"method": "r²SCAN", "program": "our DFT code", "energy_above_hull_meV_per_atom": 11, "magnetic_order": "ferrimagnetic"}, "run_times": {"this_property": ["Our DFT code, r²SCAN single point with Bader charges (28 atoms, 6×6×6 k-mesh, spin-polarised): 66 s on 16 vCPUs (AMD EPYC)."]}}